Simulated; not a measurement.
{"formula": "V5Cr", "space_group": "Cmmm", "property": "orbital make-up of the electronic states", "method": {"name": "r²SCAN, with Löwdin's projections of the states", "program": "our DFT code", "known_error": "In our tests on 61 crystals, our DFT code and VASP agreed within 0.05 eV on a centre and 1 point on a share nine times in ten, but another choice of orbitals often changes a share by 10 to 60% of itself, and typically moves a centre by 0.1 eV, or by 0.3 for an early metal's d and 0.7 for a metal's p."}, "notes": ["Our DFT code projects the states on free atoms' orbitals, made orthogonal by Löwdin's method, and our own script averages over energy, so counts and shares are approximate.", "A shell's centre is the mean energy of the middle 80% of its filled states, over all its element's atoms, and its marks are the means around their 10% and 90% points. Its count includes its share of the bonds, so a formally empty shell has one too.", "Energies are from the Fermi level, and states are counted down to −17 eV. A shell may have gaps between its marks, so its centre is a mean and needn't be a level. Weight in a distant band can pull a mark far out, and the centre too.", "Densities of states are of both spins, and are converged to about 5%, except beside narrow peaks and in dips. Those at the Fermi level are averaged over about 0.1 eV, so beside a steep edge they take in its tail.", "The rest of the states lies in shells that aren't named, such as most elements' outer s, or in no orbital, as between the atoms. Most metals' empty p shells aren't projected on, so their neighbours' counts and shares take in part of that weight.", "The remaining notes are on the crystal's structure and ground state.", "r²SCAN puts the magnetic metals Cr, Fe and Co too low in energy beside many of their compounds, so one that has been made can seem unstable, most of all where that element is among its competing phases.", "r²SCAN can give a metal moments that are too large, or that the real one lacks, and can choose the wrong order."], "caution": "The crystal's structure or ground state is in some doubt; see the notes after the results.", "structure": {"cell": {"a": 4.077, "b": 8.896, "c": 4.282}, "sites": [["V", "2a", 0, 0, 0], ["V", "4i", 0, 0.3358, 0], ["V", "4j", 0, 0.1617, 0.5], ["Cr", "2c", 0.5, 0, 0.5]], "relaxed_in": "r²SCAN", "starting_structure": "a calculated one from the Alexandria database"}, "values": {"filled_shells": {"V 3d": {"electrons_per_atom": 4.0, "centre_eV": -1.46, "lower_mark_eV": -3.0, "upper_mark_eV": -0.3}, "Cr 3d": {"electrons_per_atom": 5.3, "centre_eV": -1.54, "lower_mark_eV": -3.0, "upper_mark_eV": -0.4}}, "states_at_the_fermi_level_per_eV_per_atom": 1.3, "mean_states_per_eV_per_atom_in_ranges_from_the_fermi_level": {"−1.5 to 0 eV": 1.75, "−0.3 to 0 eV": 1.58, "0 to 0.3 eV": 1.14, "0 to 1.5 eV": 0.71}, "shares_at_the_fermi_level_percent": {"V 3d": 74, "Cr 3d": 13, "the rest": 13}, "states_at_the_fermi_level_per_eV_per_atom_of_its_element": {"V 3d": 1.16, "Cr 3d": 1.02}}, "ground_state": {"method": "r²SCAN", "program": "our DFT code", "energy_above_hull_meV_per_atom": 20, "magnetic_order": "ferrimagnetic", "kind_of_order_is_decided_in_this_method": false}, "notes_on_the_results": {"notes": ["Within 1.5 eV of the Fermi level the density of states, per eV and atom and averaged over about 0.1 eV, is highest (2.22) at −1.40 eV. It stays above half of that from −1.63 to +0.18 eV, which reaches beyond those 1.5 eV. Within 1.5 eV of the Fermi level it is lowest (0.46) at +0.80 eV.", "The remaining notes are on the crystal's structure and ground state.", "The magnetic order is undecided, since the lowest states are too close to rank with confidence."]}, "run_times": {"this_property": ["Our DFT code, r²SCAN single point with density of states (6 atoms, 800 k-points, 4,860-point k-mesh for the density of states, spin-polarised): 37 s on 16 vCPUs (AMD EPYC)."]}}